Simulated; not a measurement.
{"formula": "ZrSe3", "space_group": "P2_1/m", "property": "the electronic and static permittivities, Born charges and optical vibrations at Γ", "method": {"name": "a repeat of the dielectric response, starting from the crystal as relaxed in r²SCAN+rVV10", "program": "VASP 6.6.1; our DFT code", "the_first_calculation_was_run_in": "r²SCAN+rVV10", "as_run": ["The electronic permittivity wasn't repeated. In r²SCAN+rVV10 the least direct gap is only 0.90 eV, and under 1 eV VASP's response needs more k-points than we give it time for. The ions' part of the permittivity wasn't repeated."], "the_first_calculation_in_general": "Perturbation theory gives the electronic permittivity and, except in most magnets, the Born charges. Where it can't take the ground state's functional, another stands in. Harmonic vibrations give the ions' part. Against measurements, r²SCAN's electronic permittivity was typically 5% off (HSE06's 2%), at worst 31% high or 66% low, and the top frequency 3%. Across 120 crystals, r²SCAN's static permittivity was typically 4% off below 20, and 21% above. Our DFT code gives the electrons' response and force constants. A repeat uses VASP. Our own scripts take slopes where runs give only forces or Berry phases, impose symmetry and sum rules, find the modes, and apply Gonze and Lee's formulas."}, "notes": ["VASP calculated the vibrations at Γ from displacements in r²SCAN+rVV10, for the crystal as our DFT code relaxed it."], "caution": "Some of these results are doubtful; see the notes after them.", "values": {"lowest_optical_vibration_at_Γ_in_cm⁻¹": 48, "highest_vibration_at_Γ_without_the_longitudinal_shift_in_cm⁻¹": 302}, "structure": {"cell": {"a": 5.438, "b": 3.762, "c": 9.494, "beta": 97.56}, "sites": [["Zr", "2e", 0.2144, 0.25, 0.3435], ["Se", "2e", 0.0446, 0.25, 0.8267], ["Se", "2e", 0.6141, 0.25, 0.8326], ["Se", "2e", 0.737, 0.25, 0.4456]], "relaxed_in": "r²SCAN+rVV10", "starting_structure": "a measured one from the Crystallography Open Database"}, "notes_on_the_results": {"notes": ["The electronic permittivity wasn't repeated. In r²SCAN+rVV10 the least direct gap is only 0.90 eV, and under 1 eV VASP's response needs more k-points than we give it time for. The ions' part of the permittivity wasn't repeated.", "The Born charges weren't repeated either, so only the lowest and highest transverse frequencies count as repeated.", "Optical vibrations at Γ run from 48 to 302 cm⁻¹, and number 21. The lowest one's kinetic energy is 96% Se, and the highest one's 86% Se and 14% Zr. In a polar crystal these are the transverse frequencies."]}, "run_times": {"this_calculation": ["Our DFT code, r²SCAN+rVV10 finite-difference Γ-point phonons with their ground state (8 atoms, 448 k-points): 3.1 min on 16 vCPUs (AMD EPYC)."]}}